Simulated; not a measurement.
{"step": "(CH3)2NNH2* → N(CH3)2* + NH2*", "face": "Cu(111)", "about": "Part of a network of reactions for the thermal atomic layer deposition of Cu on itself. The slab was cut from the crystal at rev-vdW-DF2's lattice (a = 3.608 Å), and is 6.2 Å thick, with its lowest 50% of atoms held. In rev-vdW-DF2's tests of this slab with Cl, CO and an adatom, a finer k-mesh than the energies' moved an energy of adsorption by up to 0.02 eV (1.4%), a wider cell (where the site was the same) by 0.03 eV (2.2%), and more held layers by 0.04 eV (3.0%), where the percentages are of those energies' mean size.", "method": "Plane-wave PAW DFT in our DFT code. rev-vdW-DF2 made the structures and vibrations, from starts that learned potentials proposed, and r²SCAN+rVV10, optB88-vdW and RPBE are single points on those structures. optB88-vdW is close kin to rev-vdW-DF2, so their agreement shows little, and RPBE has no dispersion, so it binds large fragments too weakly. A star marks what is adsorbed. Each fragment is alone in its cell on a clean face, where a film that grows is crowded and rough. Energies are electronic, with no zero-point energy unless they say so. The slab is Cu64, with its lowest 32 atoms held, in a cell of 0.90 nm² by 22.5 Å, with a dipole correction. Its k-mesh is 2×2 shifted for structures and 4×4 shifted for energies, which are extrapolated from a Gaussian smearing of 0.2 eV. Each energy had a search for lower electronic states. rev-vdW-DF2's also tested for a magnet, and the other methods have spin only where it found one. Wavenumbers are with the slab held still, so by the reduced mass the stretch of a bond to one of its atoms is too low, by up to about half where that atom is much the lighter. Reactants and products are each at their lowest found, and apart, from runs that aren't among those timed here. Free molecules and solids were relaxed in rev-vdW-DF2 too, in cells and meshes of their own, and each method has one cutoff for them and the slab. Atoms count as bonded within 1.22 times the sum of their covalent radii plus 0.1 Å, and hollows of different stacking aren't told apart.", "search": "The learned potential PET-MAD began 18 scans and 40 guesses with the bonds half made, and refined the lowest, which it also tried at 24 other places. Another learned potential climbed from 32 copies of the lowest tops. DFT tried 1 of the lowest paths, and a lower one may exist. Moves between sites and conformers are taken to be faster than the step. One calculator jumped between all these structures, which is the likely cause of any warning on its trajectory's energy.", "known_errors": ["Against 15 barriers of small molecules on Ru, Rh, Ir and NiAl, derived from measurements (three are those of functionals that match molecular beams, one of them RPBE), the mean absolute error was 0.41 eV (46% of the mean size) in rev-vdW-DF2, 0.50 (55%) in r²SCAN+rVV10, 0.35 (39%) in optB88-vdW and 0.16 (18%) in RPBE. On average rev-vdW-DF2 put the 7 from the gas 0.56 eV (77%) too low, the 5 splittings on the surface 0.29 eV (31%) too low and the 3 recombinations 0.28 eV (22%) too high. In rev-vdW-DF2, 29 differences between them of over 0.2 eV (0.87 on average) were 58% off, and 86% had the right sign. So rev-vdW-DF2 missed our pass mark (0.2 eV and 25%, with differences under 50% off and 85% right in sign). RPBE met it. Trends between faces are barely tested. No measured case had a halogen, a precursor or a large ligand, or was on Mo or a silicide.", "A random 162 steps were searched again on PET-MAD alone, about three times as hard and from another seed. In rev-vdW-DF2 its top was over 0.1 eV lower (about 14% of a typical barrier) in 24, and that much higher in 11. Only 10 of the lower ones were converged saddles that lead to the products, and those were at most 0.5 eV lower.", "As a test of the program alone, VASP made r²SCAN+rVV10 single points on the same structures for 1099 steps of smaller fragments without spin. Its barriers differed from our DFT code's by a mean 0.004 eV (0.6% of their mean size), and by at most 0.03."], "outcome": "The top is a saddle that was converged on DFT's forces, with a negative curvature along its mode. DFT relaxations from its two sides gave the structures before and after it. Those could stop at 0.05 eV/Å, so either may be a shelf and no true minimum.", "top_above_the_reactants_eV": {"rev-vdW-DF2": 0.88, "r²SCAN+rVV10": 0.86, "optB88-vdW": 0.81, "RPBE": 0.84, "range": "0.07 eV, 8% of their mean size (0.07 eV without RPBE)"}, "top_above_the_free_molecule_eV": {"rev-vdW-DF2": -0.02, "r²SCAN+rVV10": -0.32, "optB88-vdW": -0.14, "RPBE": 1.04, "range": "1.36 eV, 358% of their mean size (0.30 eV without RPBE)", "signs": "differ, but only by RPBE's"}, "reaction_energy_eV": {"rev-vdW-DF2": -0.48, "r²SCAN+rVV10": -0.72, "optB88-vdW": -0.5, "RPBE": -0.37, "range": "0.35 eV, 68% of their mean size (0.24 eV without RPBE)", "signs": "agree"}, "rates": {"about": "By transition-state theory, at kT/h over the highest in free energy of the top and the two sides, with no tunnelling, diffusion or count of equivalent paths. Where two fragments meet, a constant is per site, and is to be multiplied by both coverages. The adsorbate's atoms vibrate harmonically on a rigid slab, with imaginary modes and those under 50 cm⁻¹ raised to that, which understates the entropy of what is loosely bound.", "°C": [200, 300, 400], "forward": {"rev-vdW-DF2_zero_point_change_to_the_top_eV": -0.15, "rev-vdW-DF2_prefactor_over_the_top_at_300_°C_per_s": "2.2e+13", "log10_rate_constant_per_s": {"rev-vdW-DF2": [5.5, 6.9, 8.0], "r²SCAN+rVV10": [5.7, 7.1, 8.1], "optB88-vdW": [6.2, 7.5, 8.5], "RPBE": [5.9, 7.3, 8.3], "range": [0.7, 0.6, 0.5], "range_without_RPBE": [0.7, 0.6, 0.5]}}, "backward": {"rev-vdW-DF2_zero_point_change_to_the_top_eV": -0.04, "rev-vdW-DF2_prefactor_over_the_top_at_300_°C_per_s": "2.5e+13", "log10_rate_constant_per_s": {"rev-vdW-DF2": [-0.7, 1.8, 3.5], "r²SCAN+rVV10": [-3.1, -0.2, 1.9], "optB88-vdW": [-0.3, 2.2, 3.9], "RPBE": [0.8, 3.1, 4.6], "range": [3.9, 3.3, 2.7], "range_without_RPBE": [2.8, 2.4, 2.0]}}, "from_the_gas": {"about": "Of an ideal gas that is trapped at every collision, and then either leaves or takes this step, on 15 sites a nm².", "collisions_per_site_and_s_at_10_Pa": [10000.0, 9500.0, 8700.0], "log10_chance_per_collision": {"rev-vdW-DF2": [-3.2, -3.2, -3.1], "r²SCAN+rVV10": [-0.3, -0.6, -0.9], "optB88-vdW": [-1.8, -2.1, -2.2], "RPBE": [-14.4, -12.5, -11.0], "range": [14.1, 11.9, 10.1], "range_without_RPBE": [2.9, 2.6, 2.2]}}}, "in_rev-vdW-DF2": {"apart": {"(CH3)2NNH2*": "N to 1 Cu (×2)", "N(CH3)2*": "N to 2 Cu", "NH2*": "N to 2 Cu"}, "along_the_path": {"before": {"eV_against_the_top_on_the_structures_mesh": -0.83, "parting_N5–N10_Å": 1.48, "bonded": "N to 1 Cu (×2)"}, "top": {"eV_against_the_top_on_the_structures_mesh": 0.0, "parting_N5–N10_Å": 2.17, "bonded": "N to 1 Cu (×2)"}, "after": {"eV_against_the_top_on_the_structures_mesh": -1.25, "parting_N5–N10_Å": 5.1, "bonded": "N to 2 Cu (×2)"}}, "at_the_top": {"bonds_to_the_slab_Å": {"N5–Cu(s)": [2.01], "N10–Cu(s)": [1.92]}, "own_bonds_Å": {"C1–N5": 1.45, "N5–C6": 1.45}, "bader_charge_e": -0.3, "bader_charges_e": {"C1": 0.32, "N5": -0.8, "C6": 0.32, "N10": -0.88}, "work_function_eV": {"clean": 5.02, "with_it": 3.87}, "d_band_centre_of_the_bonded_atoms_when_clean_eV": -2.44, "moment_of_the_cell_μB": 0.6, "largest_move_of_a_slab_atom_Å": 0.2, "wavenumbers_cm-1": "269i 57 81 84 183 184 217 246 249 287 400 418 478 630 650 879 994 1045 1073 1143 1180 1365 1380 1404 1411 1420 1426 1462 2865 2867 2914 2917 2953 2957 3318 3434", "structure_Å": "C1 0.00 0.00 2.95; H2 -0.97 -0.08 2.43; H3 -0.15 0.40 3.97; H4 0.40 -1.03 3.04; N5 0.92 0.83 2.19; C6 2.09 1.17 2.96; H7 1.82 1.52 3.98; H8 2.68 1.95 2.45; H9 2.75 0.28 3.07; N10 -0.15 2.71 2.02; H11 -0.99 2.54 2.58; H12 0.47 3.33 2.56; Cu(s) 1.05 0.61 0.20; Cu(s) -0.27 2.89 0.11"}}, "notes": ["In RPBE the reactant lies above the free molecule at this structure, so that method's rates here mean little.", "No barrier was sought between the gas and its adsorbed state."], "run_times": ["a search for a fragment's poses with the learned potential PET-MAD (76 atoms): 569 s on 16 vCPUs (AMD EPYC).", "a search for a step's saddles with the learned potential PET-MAD (76 atoms): 887 s on 16 vCPUs (AMD EPYC).", "rev-vdW-DF2 search for a saddle and its ends in our DFT code, with the learned potential PET-MAD choosing the steps, 2 runs (76 atoms): 356 to 2,532 s each on 16 vCPUs (AMD EPYC, Intel Xeon).", "rev-vdW-DF2 relaxation of a slab in our DFT code (64 atoms): 33 s on 16 vCPUs (AMD EPYC).", "rev-vdW-DF2 single point on a slab in our DFT code, with a search for lower electronic states, 3 runs (64 to 76 atoms): 61 to 1,705 s each on 16 vCPUs (AMD EPYC, Intel Xeon).", "r²SCAN+rVV10 single point on a slab in our DFT code, with a search for lower electronic states (64 atoms): 156 s on 16 vCPUs (AMD EPYC).", "optB88-vdW single point on a slab in our DFT code, with a search for lower electronic states (64 atoms): 51 s on 16 vCPUs (AMD EPYC).", "RPBE single point on a slab in our DFT code, with a search for lower electronic states (64 atoms): 42 s on 16 vCPUs (AMD EPYC).", "searches for saddles and their ends with a learned potential, and not DFT (76 atoms): 9 s on one shared H100.", "r²SCAN+rVV10 single point on a slab in our DFT code, with a search for lower electronic states, 2 runs (76 atoms): 259 to 392 s each on 32 vCPUs (AMD EPYC, Intel Xeon).", "optB88-vdW single point on a slab in our DFT code, with a search for lower electronic states, 2 runs (76 atoms): 368 to 566 s each on 32 vCPUs (Intel Xeon).", "RPBE single point on a slab in our DFT code, with a search for lower electronic states, 2 runs (76 atoms): 183 to 472 s each on 32 vCPUs (AMD EPYC, Intel Xeon).", "rev-vdW-DF2 force constants of an adsorbate by finite differences in our DFT code, 4 runs (76 atoms): 817 to 2,594 s each on 16 vCPUs (AMD EPYC, Intel Xeon).", "rev-vdW-DF2 single point on a slab in our DFT code, with a search for lower electronic states (76 atoms): 376 s on 32 vCPUs (Intel Xeon)."]}